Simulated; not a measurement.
{"formula": "CoCl2", "space_group": "R-3m", "property": "lattice thermal conductivity", "of": {"temperature_K": 300}, "method": {"name": "the phonons' Boltzmann equation with three-phonon, four-phonon and isotope scattering but none by spins, and wave-like tunnelling between branches, on forces from r²SCAN+U+rVV10", "program": "The DFT code, phono3py 4.13 and FourPhonon 1.3, with our own scripts for the force constants", "known_error": "In our test of r²SCAN+rVV10 near 300 K on 14 crystals of layers or chains, and none of molecules, it was typically a factor of 1.4 from the measured value, and mostly too high. None of those was a metal or a magnet, or held hydrogen."}, "notes": ["The conductivity is a mean over directions, for the perfect lattice as it is at 0 K, whether or not that survives to this temperature.", "The force constants were fitted to the forces in 92 randomly displaced supercells, with Born charges found by perturbation theory with PBEsol+U, on the crystal as relaxed in that, with a U of 3.32 eV on Co.", "Across weak bonds the value is the least sure: in three layered crystals, other random supercells moved it by 11 to 24%, and the ratio of the best direction to the worst by up to 37%.", "The forces are those of the antiferromagnetic state that was calculated, at 0 K. Heat that the spins carry is left out, and so is their scattering of phonons. That scattering would lower the lattice's part, above all where the spins are disordered. In our test at 300 K, MnF₂, MnO and MnTe, and NiO and Fe₂O₃ with a U, came out at 0.7 to 1.4 times their measured conductivities, but Cr₂O₃ at 3.4 times.", "The strongest bonds set the cubic forces' share, which says little of a loosely held atom.", "The carriers' medians are weighted by the heat that each mode carries, and that of the free path needn't be the product of the other two. These medians follow whichever modes still carry the heat, so more scattering can raise them.", "The carriers' speed along a direction is only its part that way, and the figures that name no direction are of the mean.", "Branches are counted from the lowest at each wavevector.", "The phonons' mesh has 5,415 wavevectors, and a listed mode's share of the heat is that of all its equivalent wavevectors together. The modes nearest Γ also stand for the longer waves that the mesh misses, so their shares, and those of the lowest frequencies, depend on the mesh.", "Tunnelling between branches is in the conductivity, and is left out of the shares of the heat and of the medians.", "The grains' walls are taken to scatter every phonon. The values by axis within one grain include tunnelling.", "The heat capacity and the diffusivity too are the vibrations' alone.", "Wavevectors q are in the reciprocal axes of the conventional cell.", "The remaining notes are on the crystal's structure and ground state.", "In our tests on five chlorides and bromides, the gap in r²SCAN with a U was up to 1.5 eV too narrow.", "r²SCAN+U+rVV10 can choose the wrong magnetic order, or give one to a crystal that really has none."], "caution": "Some of these results are doubtful; see the notes after them.", "structure": {"cell": {"a": 3.555, "c": 17.174}, "sites": [["Co", "3a", 0, 0, 0], ["Cl", "6c", 0, 0, 0.2559]], "relaxed_in": "r²SCAN+U+rVV10 (U = 2.3 eV on Co)", "starting_structure": "a measured one from the Crystallography Open Database"}, "values": {"conductivity_W_per_m_K": 5.9, "conductivity_by_axis_W_per_m_K": {"a": 8.2, "b": 8.2, "c": 1.3}, "isotopically_pure_conductivity_W_per_m_K": 5.9, "conductivity_in_100_nm_grains_W_per_m_K": 4.4, "conductivity_by_axis_within_one_100_nm_grain_W_per_m_K": {"a": 6.2, "b": 6.2, "c": 0.81}, "frequency_below_which_heat_is_carried_in_100_nm_grains_cm-1": {"50%": 75, "90%": 150}, "percent_of_heat_by_the_lowest_three_branches_in_100_nm_grains": 90, "lattice_thermal_diffusivity_mm2_per_s": 3.2, "isochoric_heat_capacity_MJ_per_m3_K": 1.85, "heat_carriers": {"median_free_path_nm": 19, "median_speed_km_per_s": 2.7, "median_lifetime_ps": 5.6, "percent_of_heat_capacity_that_carries_half_the_heat": 3.6}, "heat_carriers_along_the_best_direction": {"median_speed_km_per_s": 2.4, "median_lifetime_ps": 5.2, "percent_of_heat_capacity_that_carries_half_the_heat": 2.4}, "heat_carriers_along_the_worst_direction": {"median_speed_km_per_s": 1.5, "median_lifetime_ps": 23, "percent_of_heat_capacity_that_carries_half_the_heat": 0.21}, "frequency_below_which_heat_is_carried_cm-1": {"50%": 63, "90%": 139}, "percent_of_heat_by_frequency_cm-1": {"0 to 20": 7, "20 to 40": 22, "40 to 60": 18, "60 to 80": 13, "80 to 100": 9, "100 to 120": 11, "120 to 140": 9, "140 to 160": 2, "160 to 180": 1, "180 to 200": 2, "over 200": 4}, "percent_of_heat_by_branch": {"1": 18, "2": 36, "3": 39, "4": 1, "5": 3, "6": 1, "7 to 9": 2}, "modes_that_carry_the_most_heat": [{"branch": 3, "at": "q = (1/19, 0, 0)", "equivalent_wavevectors": 6, "frequency_cm-1": 28, "speed_km_per_s": 4.9, "lifetime_ps": 42, "percent_of_heat": 2.8}, {"branch": 3, "at": "q = (0, 1/19, 1/5)", "equivalent_wavevectors": 6, "frequency_cm-1": 29, "speed_km_per_s": 4.8, "lifetime_ps": 40, "percent_of_heat": 2.0}, {"branch": 3, "at": "q = (1/19, 0, 1/5)", "equivalent_wavevectors": 6, "frequency_cm-1": 29, "speed_km_per_s": 4.8, "lifetime_ps": 34, "percent_of_heat": 1.7}, {"branch": 2, "at": "q = (1/19, 0, 0)", "equivalent_wavevectors": 6, "frequency_cm-1": 16, "speed_km_per_s": 2.9, "lifetime_ps": 71, "percent_of_heat": 1.6}, {"branch": 3, "at": "q = (0, 0, 1/5)", "equivalent_wavevectors": 2, "frequency_cm-1": 11, "speed_km_per_s": 2.8, "lifetime_ps": 230, "percent_of_heat": 1.1}, {"branch": 3, "at": "q = (1/19, 1/19, 1/5)", "equivalent_wavevectors": 12, "frequency_cm-1": 49, "speed_km_per_s": 4.7, "lifetime_ps": 14, "percent_of_heat": 1.1}, {"branch": 2, "at": "q = (1/19, 0, 1/5)", "equivalent_wavevectors": 6, "frequency_cm-1": 18, "speed_km_per_s": 2.8, "lifetime_ps": 56, "percent_of_heat": 1.0}, {"branch": 2, "at": "q = (0, 1/19, 1/5)", "equivalent_wavevectors": 6, "frequency_cm-1": 17, "speed_km_per_s": 2.8, "lifetime_ps": 58, "percent_of_heat": 1.0}], "heat_capacity_weighted_anharmonic_linewidth_percent_of_frequency": 3.1, "cubic_forces_at_classical_thermal_displacements_percent_of_harmonic": 20, "four_phonon_percent_of_heat_carrying_phonons_scattering": 7, "tunnelling_percent_of_conductivity": 2}, "ground_state": {"method": "r²SCAN+U+rVV10", "program": "dft", "energy_above_hull_meV_per_atom": 0, "magnetic_order": "antiferromagnetic"}, "notes_on_the_results": {"notes": ["The conductivity would be 9% higher without four-phonon scattering, and 7% lower in the relaxation-time approximation.", "Our own correction for the longest sound waves, which phono3py's mesh samples poorly, gives 5% of the conductivity.", "By the fitted force constants, the lowest optical mode at Γ is 163 cm⁻¹, moving the atoms mostly perpendicular to c, with 100% of its kinetic energy on Cl; and the lowest mode of the waves that double the cell, at q = (0, 0, 3/2), is 26 cm⁻¹, moving the atoms mostly perpendicular to c, with 53% of its kinetic energy on Cl and 47% on Co. Under 40 cm⁻¹ the fit can be off by tens of cm⁻¹, and can hide a weak instability. A mode can be low because its atoms are heavy, so these shares needn't show which atom is held most loosely.", "A separate calculation of its harmonic spectrum, by frozen waves, found no imaginary mode at its own wavevectors."]}, "run_times": {"this_property": ["Drawing of randomly displaced supercells: 1 s on 4 vCPUs (AMD EPYC).", "r²SCAN+U+rVV10 single point, 68 runs (spin-polarised): from 10 s (24 atoms, 8 k-points) to 30 s (30 atoms, 2×2×2 k-mesh) on 16 vCPUs (AMD EPYC), summing to 19 min.", "r²SCAN+U+rVV10 single point, 28 runs (spin-polarised): from 15 s (18 atoms, 2×2×2 k-mesh) to 47 s (30 atoms, 4 k-points) on 4 vCPUs (AMD EPYC), summing to 15 min.", "PBEsol+U single point, 4 runs (6 atoms, spin-polarised): from 4 s to 6 s (both of those: 100 k-points) on 4 vCPUs (AMD EPYC), summing to 20 s.", "PBEsol+U search for the lowest filling of the orbitals, 2 runs (6 atoms, 16 k-points, spin-polarised, light settings): 2 to 7 s each on 4 vCPUs.", "PBEsol+U relaxation, 3 runs (6 atoms, spin-polarised): from 8 s (100 k-points, 2 steps) to 18 s (100 k-points, 9 steps) on 4 vCPUs (AMD EPYC), summing to 37 s.", "PBEsol+U single point with band energies, 2 runs (6 atoms, 289 k-points, spin-polarised): 11 s (bands at 21 k-points) and 12 s (bands at 60 k-points) on 4 vCPUs (AMD EPYC).", "PBEsol+U DFPT permittivity and Born charges with their ground state (6 atoms, 128 k-points, further k-points of its own for the field's response, spin-polarised): 44 s on 4 vCPUs (AMD EPYC).", "phono3py and FourPhonon, phonon Boltzmann transport with three-phonon scattering and randomly sampled four-phonon processes, after a fit of force constants to given forces (3 atoms, 5,415 three-phonon q-points): 5.2 min on 16 vCPUs (AMD EPYC).", "Together these used 7.5 vCPU-hours."]}}